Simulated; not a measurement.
{"formula": "Pt5Se4", "space_group": "P2_1/c", "property": "relaxed structure and ground state", "method": {"name": "PBE0", "program": "dft", "in_general": "The crystal is relaxed with density functional theory in a plane-wave PAW code, using PBE0, a hybrid functional with a quarter of exact exchange, with spin. DFT starts from a learned potential's guess (PET-MAD or PET-OMat) where that lies near the starting structure, and from the starting structure too where the guess goes far. A few collinear magnetic orders are tried wherever a moment survives, and the relaxation keeps the starting symmetry unless such an order lowers it. All this is at 0 K, for perfectly ordered crystals, without zero-point energy, spin–orbit coupling, a Hubbard U or long-range dispersion forces. Here r²SCAN relaxes each crystal first and searches its magnetic orders. PBE0 then relaxes it again on a coarser k-mesh, and its energy is corrected to the usual mesh by the change that r²SCAN shows between the two. In HSE06, where we tested it, that leaves an error of about 2 meV per atom in an insulator, and up to 20 in a metal. Where both functionals give a crystal no moments and a gap of over 0.15 eV, and r²SCAN shows that the coarser mesh displaces its structure, that is corrected in the same way."}, "notes": ["PBE0 began from r²SCAN's result, and ran on a coarser k-mesh. Its energy is corrected to the usual mesh by the change that r²SCAN shows between the two, which in a metal leaves it uncertain by 5 to 20 meV per atom."], "values": {"volume_Å3_per_atom": 18.51, "density_g_per_cm3": 12.87, "formation_energy_eV_per_atom": -0.43, "band_gap_eV": 0.0, "magnetic_order": "none"}, "structure": {"cell": {"a": 6.605, "b": 4.618, "c": 11.159, "beta": 101.84}, "sites": [["Pt", "2a", 0, 0, 0], ["Pt", "4e", 0.2232, 0.1607, 0.6735], ["Pt", "4e", 0.3316, 0.6693, 0.0026], ["Se", "4e", 0.0889, 0.1345, 0.3626], ["Se", "4e", 0.4853, 0.5429, 0.3559]], "relaxed_in": "PBE0", "starting_structure": "a measured one from the Crystallography Open Database", "before_relaxation": {"space_group": "P2_1/c", "cell": {"a": 6.577, "b": 4.61, "c": 11.122, "beta": 101.59}, "sites": [["Pt", "2a", 0, 0, 0], ["Pt", "4e", 0.223, 0.163, 0.674], ["Pt", "4e", 0.331, 0.67, 0.003], ["Se", "4e", 0.089, 0.132, 0.364], ["Se", "4e", 0.491, 0.532, 0.359]]}}, "measured": ["Measured at an unlisted temperature: a = 6.577 Å, b = 4.610 Å, c = 11.122 Å and β = 101.59° (Matković and Schubert, Journal of the Less Common Metals, 1977; COD 9012387). The relaxed volume is 0.8% larger. In the measured cell, the relaxed fractional coordinates put every atom within 0.07 Å of its measured place."], "notes_on_the_results": {"notes": ["Relaxed Pt₅Se₄: space group P2_1/c, 18 atoms in the primitive cell, 18.51 Å³ per atom, 12.87 g/cm³", "Neighbours: Pt1 has 2 Se at 2.43 Å and 4 Pt (2 at 2.67 and 2 at 2.68 Å). Pt2 has 4 Se at 2.43 to 2.63 Å and 2 Pt at 2.65 and 2.68 Å [PtSe₄, with angles of 77 to 163°; 1 more Se at 3.40 Å]. Pt3 has 3 Se (1 at 2.44 and 2 at 2.48 Å) and 3 Pt (1 at 2.65, 1 at 2.67 and 1 at 2.73 Å). Se1 has 4 Pt (2 at 2.43, 1 at 2.44 and 1 at 2.63 Å). Se2 has 4 Pt (1 at 2.44, 2 at 2.48 and 1 at 2.56 Å).", "Formation energy: −0.430 eV per atom, from fcc Pt (space group Fm-3m, ferromagnetic in the lowest state that our search found in PBE0, unlike the real metal) and trigonal Se (space group P3_121).", "Magnetism: no moments. No lower state with moments came from a search in r²SCAN, or from a start with high spins in PBE0. PBE0 wasn't started with opposed spins, with which it often opens a gap in a salt whose d levels are partly filled. So such a state may lie lower.", "r²SCAN had relaxed the crystal to 18.78 Å³ per atom.", "Band gap (PBE0): none, so it is a metal."]}, "run_times": {"this_calculation": ["r²SCAN single point, 5 runs (18 atoms): from 10 s (36 k-points) to 2.2 min (288 k-points) on 4 vCPUs, summing to 5.5 min.", "r²SCAN single point, 2 runs (18 atoms): 14 s (108 k-points, light settings) and 18 s (288 k-points) on 16 vCPUs.", "r²SCAN relaxation (18 atoms, 120 k-points, 6 steps): 19 s on 16 vCPUs (AMD EPYC).", "r²SCAN+U single point (18 atoms, 32 k-points, spin-polarised): 25 s on 4 vCPUs (AMD EPYC).", "r²SCAN+U single point, 4 runs (18 atoms): from 13 s (108 k-points, spin-polarised, light settings) to 27 s (288 k-points) on 16 vCPUs, summing to 81 s.", "PBE0 single point, 2 runs (18 atoms, 36 k-points): 11 to 13 min each on 16 vCPUs (Intel Xeon).", "PBE0 single point, 2 runs (18 atoms, 36 k-points, spin-polarised): 3.9 to 6.0 min each on 32 vCPUs.", "PBEsol+U single point (18 atoms, 8 k-points, spin-polarised): 8 s on 4 vCPUs (AMD EPYC).", "PBE0 relaxation (18 atoms, 36 k-points, 5 steps): 14 min on 16 vCPUs (AMD EPYC).", "Together these used 16 vCPU-hours."]}}